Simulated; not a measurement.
{"formula": "Bi2Sn2Te2S3", "space_group": "P-3m1", "property": "infrared spectrum", "method": {"name": "r²SCAN+rVV10, from the harmonic vibrations at Γ and the Born charges, with the response to a field in r²SCAN", "program": "dft", "known_error": "In our tests of r²SCAN on 200 measured infrared and Raman lines of 41 crystals, half of the frequencies were within 1.6% and nine in ten within 7%, soft ones worst, but no intensity was compared with a measurement."}, "notes": ["By symmetry, the optical modes are 4A1g + 4Eg, seen in Raman spectra alone; and 4A2u + 4Eu, seen in infrared spectra alone.", "Only a few kinds of bond are examined in naming a mode's motion, so it may also stretch others.", "The lines are at their harmonic, transverse frequencies, and a negative one is imaginary. Stability away from Γ wasn't calculated. Intensities are areas, averaged over directions and for a mole of the formula as it's written. A relative one has the largest as 100, and is null where symmetry forbids the line. Brackets give the direction of the field that is absorbed. Only the main shares of the kinetic energy are given.", "The remaining notes are on the crystal's structure and ground state.", "The ground state's two gaps alone don't show whether spin–orbit coupling has inverted the bands.", "Without spin–orbit coupling, the gap in r²SCAN+rVV10 of a compound of Pb, Bi or Po can be far wider than the real one, as it is in PbTe and Bi₂Te₃.", "With spin–orbit coupling a gap in r²SCAN+rVV10 is usually too narrow, unless the bands are inverted, so it needn't be nearer the real one than the gap without."], "caution": "Some of these results are doubtful; see the notes after them.", "values": {"infrared_active_lines": 8, "strongest_line_cm-1": null}, "structure": {"cell": {"a": 4.193, "c": 16.81}, "sites": [["Bi", "2c", 0, 0, 0.2983], ["Sn", "2d", "1/3", "2/3", 0.0969], ["Te", "2d", "1/3", "2/3", 0.4055], ["S", "1a", 0, 0, 0], ["S", "2d", "1/3", "2/3", 0.8081]], "relaxed_in": "r²SCAN+rVV10", "starting_structure": "a calculated one, made by putting other elements into a structure from the Materials Project or the Crystallography Open Database and relaxing it with the learned potential PET-OMat"}, "ground_state": {"method": "r²SCAN+rVV10", "program": "dft", "energy_above_hull_meV_per_atom": 45, "magnetic_order": "none"}, "notes_on_the_results": {"notes": ["In r²SCAN+rVV10 the least direct gap is only 0.22 eV, under our limit of 0.3 eV, below which the response to a field may not be converged. So the spectrum's numbers are only as calculated, and the instability is unsure too. None but the number of lines counts as a value.", "The mode at 32i cm⁻¹ would give the strongest line if its frequency were real.", "The Born charges, as means over directions and each element's atoms, are 5.24 for Bi, 4.85 for Sn, −2.57 for Te and −5.01 for S. A line's dipole needn't follow from the mean Born charges, since their principal values run from 3.15 to 6.29 for Bi, from 3.29 to 5.63 for Sn, from −3.35 to −1.01 for Te and from −5.79 to −3.35 for S.", "An imaginary frequency means that in r²SCAN+rVV10 the crystal would distort along that vibration. Moving the atoms along the vibration at 32i cm⁻¹ would lower the space group to Cm or C2, or further, depending on how its components are combined.", "Spin–orbit coupling more than halves the gap in r²SCAN+rVV10, so these values, which leave it out, may be far off.", "The remaining notes are on the crystal's structure and ground state.", "The crystal's relaxation moved far from the starting structure."]}, "run_times": {"this_property": ["r²SCAN+rVV10 finite-difference Γ-point phonons with their ground state, 2 runs (9 atoms): 36 s (225 k-points) and 4.3 min (784 k-points) on 16 vCPUs.", "r²SCAN DFPT permittivity and Born charges with their ground state (9 atoms, 225 k-points, 2,304-point k-mesh for the density and further k-points of its own for the field's response): 1.8 min on 16 vCPUs (Intel Xeon).", "Together these used 1.8 vCPU-hours."]}}